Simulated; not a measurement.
{"formula": "Ti3Cu3O", "space_group": "Fd-3m", "property": "phonon spectrum", "method": {"name": "harmonic phonons by finite displacements in r²SCAN", "program": "The DFT code for the forces and phonopy 4.13 for the interpolation, with our own scripts for the force constants and sums", "known_error": "In our tests on crystals that r²SCAN makes magnetic metals, the highest optical frequency at Γ, without any longitudinal shift, was typically 4% from the measured one and at worst 19% (12 crystals), but it gave a stable ferromagnet (hcp Co) a large imaginary mode in two programs."}, "notes": ["Those differ slightly, which adds to the error of any difference between the runs, and can by itself fail a check.", "The force constants are from frozen waves at 3 distinct wavevectors, on a superlattice that is at least 15 Å across.", "The electrons are smeared by 0.15 eV, which weakens any anomaly that comes from the Fermi surface.", "The sums over the modes are given whether or not the crystal survives to each temperature, and leave out anharmonicity, thermal expansion, the electrons' part and the spins' part.", "The k-points can move a metal's low modes far: in our tests a denser mesh raised one by half in one metal, and made a large imaginary one real in another.", "The spectrum is that of this magnetic state, and weak moments that the real metal lacks could hide an instability.", "An instability that the Fermi surface causes between the calculated wavevectors could be missed, as could a weak one to a uniform strain.", "The Debye temperature is that of a Debye spectrum with the same mean frequency, and can lie far from the usual one, which rests on the sound waves.", "The dispersion's lines are in the reciprocal axes of the conventional cell, and run from Γ up to the wave that doubles the primitive cell. A point with * is interpolated, which is least sure for the lowest branches, and can make a real mode imaginary.", "The remaining notes are on the crystal's structure and ground state.", "r²SCAN binds monovalent Cu in oxides too weakly against divalent Cu and the metal, by about 0.1 eV for each Cu atom in our test against measurement. So it makes Cu₂O unstable against CuO and Cu, though the real one is stable."], "caution": "The crystal's structure or ground state is in some doubt; see the notes after the results.", "structure": {"origin_choice": 2, "cell": {"a": 11.167}, "sites": [["Ti", "48f", 0.4389, 0.125, 0.125], ["Cu", "16c", 0, 0, 0], ["Cu", "32e", 0.2087, 0.2087, 0.2087], ["O", "16d", 0.5, 0.5, 0.5]], "relaxed_in": "r²SCAN", "starting_structure": "a measured one from the Crystallography Open Database"}, "values": {"has_imaginary_modes": false, "highest_frequency_cm-1": 509, "optical_frequencies_at_gamma_cm-1": [97, 97, 97, 103, 103, 106, 106, 130, 130, 130, 141, 141, 141, 143, 143, 143, 144, 144, 160, 160, 160, 170, 170, 170, 171, 176, 176, 176, 177, 177, 177, 188, 188, 201, 201, 201, 201, 211, 211, 211, 223, 223, 223, 225, 225, 225, 227, 227, 227, 229, 229, 232, 232, 241, 241, 241, 241, 241, 241, 267, 279, 279, 279, 282, 282, 282, 319, 319, 319, 460, 460, 462, 462, 462, 485, 485, 485, 495, 509, 509, 509], "frequencies_at_zone_boundary_cm-1": {"X": [79, 79, 85, 85, 101, 101, 104, 104, 106, 106, 116, 116, 125, 125, 133, 133, 139, 139, 162, 162, 162, 162, 166, 166, 170, 170, 172, 172, 174, 174, 181, 181, 184, 184, 189, 189, 189, 189, 202, 202, 211, 211, 212, 212, 215, 215, 217, 217, 218, 218, 232, 232, 235, 235, 240, 240, 241, 241, 253, 253, 255, 255, 272, 272, 274, 274, 278, 278, 283, 283, 315, 315, 463, 463, 474, 474, 476, 476, 478, 478, 494, 494, 503, 503], "L": [80, 80, 87, 87, 98, 100, 100, 118, 118, 122, 122, 124, 124, 126, 129, 131, 131, 138, 143, 143, 143, 148, 158, 160, 160, 166, 175, 175, 179, 183, 183, 186, 189, 189, 189, 194, 194, 198, 199, 207, 207, 211, 211, 215, 215, 215, 215, 221, 221, 221, 232, 232, 232, 235, 235, 239, 241, 243, 243, 243, 260, 260, 266, 266, 266, 279, 283, 283, 284, 299, 315, 315, 460, 460, 469, 476, 476, 476, 476, 486, 489, 495, 506, 506]}, "dispersion_cm-1": {"(ζ, 0, 0)": {"ζ = 0": [0, 0, 0, 97, 97, 97, 103, 103, 106, 106, 130, 130, 130, 141, 141, 141, 143, 143, 143, 144, 144, 160, 160, 160, 171, 171, 171, 171, 176, 176, 176, 177, 177, 177, 188, 188, 201, 201, 201, 201, 211, 211, 211, 223, 223, 223, 225, 225, 225, 227, 227, 227, 229, 229, 231, 231, 241, 241, 241, 241, 241, 241, 267, 279, 279, 279, 282, 282, 282, 319, 319, 319, 460, 460, 462, 462, 462, 485, 485, 485, 495, 509, 509, 509], "ζ = 1/2*": [46, 46, 92, 99, 99, 99, 102, 103, 113, 115, 115, 115, 127, 132, 136, 136, 136, 140, 143, 150, 150, 158, 158, 165, 166, 173, 173, 174, 175, 177, 177, 178, 185, 185, 189, 194, 200, 201, 201, 203, 204, 204, 208, 216, 216, 219, 222, 222, 223, 224, 232, 232, 232, 235, 236, 239, 239, 239, 242, 246, 246, 250, 262, 276, 276, 279, 281, 283, 283, 306, 317, 317, 461, 462, 465, 466, 466, 483, 483, 483, 491, 504, 506, 506], "ζ = 1": [79, 79, 85, 85, 101, 101, 104, 104, 106, 106, 116, 116, 125, 125, 133, 133, 139, 139, 162, 162, 162, 162, 166, 166, 170, 170, 172, 172, 174, 174, 181, 181, 184, 184, 189, 189, 189, 189, 202, 202, 211, 211, 212, 212, 215, 215, 217, 217, 218, 218, 232, 232, 235, 235, 240, 240, 241, 241, 253, 253, 255, 255, 272, 272, 274, 274, 278, 278, 283, 283, 315, 315, 463, 463, 474, 474, 476, 476, 478, 478, 494, 494, 503, 503]}, "(ζ, ζ, 0)": {"ζ = 0": [0, 0, 0, 97, 97, 97, 103, 103, 106, 106, 130, 130, 130, 141, 141, 141, 143, 143, 143, 144, 144, 160, 160, 160, 171, 171, 171, 171, 176, 176, 176, 177, 177, 177, 188, 188, 201, 201, 201, 201, 211, 211, 211, 223, 223, 223, 225, 225, 225, 227, 227, 227, 229, 229, 231, 231, 241, 241, 241, 241, 241, 241, 267, 279, 279, 279, 282, 282, 282, 319, 319, 319, 460, 460, 462, 462, 462, 485, 485, 485, 495, 509, 509, 509], "ζ = 1/2*": [63, 75, 97, 98, 100, 101, 101, 106, 112, 112, 119, 122, 122, 128, 131, 132, 134, 136, 138, 153, 156, 157, 160, 162, 163, 169, 172, 173, 175, 177, 183, 185, 187, 189, 191, 194, 194, 194, 202, 203, 207, 208, 211, 214, 216, 216, 219, 221, 222, 224, 228, 230, 235, 236, 236, 238, 238, 242, 243, 251, 255, 256, 262, 270, 271, 281, 281, 282, 283, 300, 315, 315, 461, 465, 466, 467, 474, 477, 482, 484, 490, 499, 503, 506], "ζ = 1": [79, 79, 85, 85, 101, 101, 104, 104, 106, 106, 116, 116, 125, 125, 133, 133, 139, 139, 162, 162, 162, 162, 166, 166, 170, 170, 172, 172, 174, 174, 181, 181, 184, 184, 189, 189, 189, 189, 202, 202, 211, 211, 212, 212, 215, 215, 217, 217, 218, 218, 232, 232, 235, 235, 240, 240, 241, 241, 253, 253, 255, 255, 272, 272, 274, 274, 278, 278, 283, 283, 315, 315, 463, 463, 474, 474, 476, 476, 478, 478, 494, 494, 503, 503]}, "(ζ, ζ, ζ)": {"ζ = 0": [0, 0, 0, 97, 97, 97, 103, 103, 106, 106, 130, 130, 130, 141, 141, 141, 143, 143, 143, 144, 144, 160, 160, 160, 171, 171, 171, 171, 176, 176, 176, 177, 177, 177, 188, 188, 201, 201, 201, 201, 211, 211, 211, 223, 223, 223, 225, 225, 225, 227, 227, 227, 229, 229, 231, 231, 241, 241, 241, 241, 241, 241, 267, 279, 279, 279, 282, 282, 282, 319, 319, 319, 460, 460, 462, 462, 462, 485, 485, 485, 495, 509, 509, 509], "ζ = 1/4*": [46, 46, 77, 97, 99, 99, 102, 102, 113, 113, 123, 123, 130, 132, 132, 138, 138, 140, 143, 143, 150, 150, 160, 160, 164, 173, 173, 174, 176, 179, 179, 180, 183, 183, 194, 195, 195, 200, 202, 202, 207, 207, 207, 216, 216, 220, 222, 222, 228, 228, 228, 231, 231, 233, 233, 235, 241, 241, 241, 245, 246, 246, 263, 276, 276, 280, 282, 282, 282, 311, 317, 317, 460, 460, 465, 466, 466, 483, 483, 485, 491, 503, 507, 507], "ζ = 1/2": [80, 80, 87, 87, 98, 100, 100, 118, 118, 122, 122, 124, 124, 126, 129, 131, 131, 138, 143, 143, 143, 148, 158, 160, 160, 166, 175, 175, 179, 183, 183, 186, 189, 189, 189, 194, 194, 198, 199, 207, 207, 211, 211, 215, 215, 215, 215, 221, 221, 221, 232, 232, 232, 235, 235, 239, 241, 243, 243, 243, 260, 260, 266, 266, 266, 279, 283, 283, 284, 299, 315, 315, 460, 460, 469, 476, 476, 476, 476, 486, 489, 495, 506, 506]}}, "density_of_states": {"bin_width_cm-1": 40, "percent_of_modes": [0, 2, 11, 13, 19, 22, 11, 7, 0, 0, 0, 7, 7]}, "mean_frequency_cm-1": 233, "mean_frequency_by_element_cm-1": {"Ti": 217, "Cu": 177, "O": 447}, "debye_temperature_of_the_mean_frequency_K": 446, "widest_gap_cm-1": 141, "branch_groups": [{"branches": 72, "range_cm-1": [0, 319], "kinetic_energy_percent": {"Cu": 50, "Ti": 48}}, {"branches": 12, "range_cm-1": [460, 509], "kinetic_energy_percent": {"O": 87, "Ti": 13}}], "zero_point_energy_meV_per_atom": 43.3, "vibrational_free_energy_meV_per_atom": {"50 K": 43, "100 K": 41, "200 K": 28, "298 K": 5, "600 K": -106, "1000 K": -311}, "vibrational_entropy_J_per_K_mol_atoms": {"50 K": 1.5, "100 K": 6.9, "200 K": 18.1, "298 K": 26.5, "600 K": 42.8, "1000 K": 55.3}, "isochoric_heat_capacity_J_per_K_mol_atoms": {"50 K": 4.1, "100 K": 12.1, "200 K": 19.6, "298 K": 22.1, "600 K": 24.2, "1000 K": 24.7}, "isochoric_specific_heat_at_298_K_J_per_g_K": 0.442, "mean_on_site_force_constant_N_per_m": {"Ti": 151, "Cu": 131, "O": 196}, "rms_displacement_along_one_axis_at_298_K_Å": {"Ti": 0.074, "Cu": 0.077, "O": 0.068}, "rms_displacement_along_one_axis_at_0_K_Å": {"Ti": 0.043, "Cu": 0.042, "O": 0.051}}, "ground_state": {"method": "r²SCAN", "program": "dft", "energy_above_hull_meV_per_atom": 5, "magnetic_order": "ferromagnetic"}, "notes_on_the_results": {"notes": ["The zone's boundary is listed only where a wave doubles the cell. The softest mode there has 71% of its kinetic energy on Cu and 26% on Ti, and moves the atoms mostly across the wavevector. Cu moves furthest.", "The forces are those of its calculated ferromagnetic order at 0 K.", "The remaining notes are on the crystal's structure and ground state.", "DFT often gives a metal weak moments that the real one lacks, so this one's may not be real."]}, "run_times": {"this_property": ["r²SCAN single point (28 atoms, 6×6×6 k-mesh, spin-polarised): 72 s on 4 vCPUs (Intel Xeon 6975P-C).", "r²SCAN single point, 5 runs (28 atoms, 6×6×6 k-mesh, spin-polarised): 3.9 to 4.7 min each on 16 vCPUs, summing to 22 min.", "r²SCAN single point, 7 runs (spin-polarised): from 10 s (28 atoms, 6×6×6 k-mesh) to 18 s (56 atoms, 108 k-points) on one H100 GPU, summing to 99 s.", "r²SCAN single point, 13 runs (56 atoms, 108 k-points, spin-polarised): 43 to 66 min each on 16 vCPUs, summing to 12 h.", "phonopy, phonon spectrum and thermal properties from given force constants (28 atoms): 4 s on 4 vCPUs (AMD EPYC).", "phonopy, phonon density of states from given force constants (28 atoms): 3 s on 4 vCPUs (AMD EPYC).", "phonopy, phonon dispersion from given force constants (28 atoms): 2 s on 4 vCPUs (Intel Xeon).", "Together these used 193 vCPU-hours and 99 s of an H100."]}}